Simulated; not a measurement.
{"material": "amorphous Si₄₄Al₃₃Ca₂₃ oxynitride with 50% N", "nominal_atomic_percent": {"Al": 14.45, "Ca": 10.07, "N": 28.11, "O": 28.11, "Si": 19.26}, "how_its_cells_were_made": "The learned potential PET-MAD-S 1.6 cooled 6 melts of about 102 atoms (starting temperature 3500 to 4100 K) at 77 to 90 K/ps, with its pressure corrected to DFT's, to 45% of their starting temperature, and then to 300 K in a few ps. VASP, in r²SCAN+rVV10 without spin, then relaxed each glass's atoms and volume at 0 K. Springs kept the hot anions from pairing. So fast a quench leaves more disorder than a real glass has, and the composition may really crystallise or unmix.", "cell": "Number 1 of 6. One cell's values scatter about the glass's.", "atoms_in_the_cell": {"Al": 15, "Ca": 10, "N": 29, "O": 29, "Si": 20}, "structure": {"method": "A learned potential's quench, last relaxed in r²SCAN+rVV10 by our DFT code.", "cubic_cell_side_angstrom": 10.774, "positions_angstrom": {"Al": [[7.05, 0.33, 8.95], [2.48, 10.58, 0.72], [3.93, 8.95, 3.41], [4.44, 1.79, 10.18], [10.71, 6.2, 4.88], [5.71, 10.3, 1.45], [8.93, 8.24, 9.24], [4.82, 7.24, 6.04], [9.68, 0.66, 7.02], [8.98, 3.71, 6.02], [7.87, 7.22, 2.72], [4.9, 6.24, 3.45], [5.5, 7.0, 9.04], [2.97, 6.35, 8.01], [1.49, 8.74, 9.25]], "Ca": [[10.25, 0.2, 10.38], [6.23, 3.54, 3.4], [9.47, 4.23, 1.12], [2.0, 4.9, 2.69], [1.43, 3.08, 10.44], [5.51, 4.16, 6.84], [1.14, 2.31, 5.5], [9.37, 10.43, 4.02], [0.01, 5.47, 7.92], [4.29, 10.26, 6.35]], "N": [[1.8, 6.36, 4.61], [9.01, 1.8, 5.73], [4.16, 7.53, 2.25], [5.49, 6.03, 0.25], [2.37, 9.21, 4.63], [6.69, 6.05, 3.55], [7.46, 6.76, 9.25], [4.33, 0.08, 0.23], [4.42, 5.61, 5.23], [9.23, 6.59, 3.95], [7.65, 5.36, 6.36], [2.67, 5.03, 0.4], [7.48, 2.88, 1.43], [8.66, 1.0, 8.5], [9.39, 8.65, 0.53], [2.64, 10.19, 8.93], [0.86, 0.79, 3.69], [7.43, 0.13, 1.06], [1.75, 6.94, 9.23], [4.9, 3.3, 0.3], [4.53, 8.26, 10.0], [10.57, 9.1, 8.67], [1.33, 1.13, 0.84], [8.92, 7.67, 7.41], [0.44, 1.5, 8.09], [6.47, 8.52, 1.14], [6.85, 10.59, 5.55], [3.2, 7.75, 6.8], [5.15, 8.47, 4.78]], "O": [[7.7, 9.53, 9.63], [2.28, 5.02, 7.01], [9.65, 1.12, 1.99], [2.79, 10.01, 2.36], [2.5, 3.76, 4.62], [6.27, 2.52, 5.55], [0.47, 7.66, 6.2], [8.15, 6.16, 1.13], [5.38, 10.49, 8.48], [0.19, 5.03, 10.2], [7.7, 8.9, 3.51], [4.38, 4.78, 2.45], [10.07, 9.97, 6.14], [6.26, 1.8, 9.72], [7.33, 4.3, 10.07], [0.29, 9.09, 2.72], [10.5, 4.69, 5.77], [5.32, 10.28, 3.15], [2.7, 1.04, 6.67], [9.92, 2.57, 10.32], [4.56, 5.69, 8.37], [0.47, 3.27, 2.25], [9.39, 3.65, 7.86], [7.54, 1.33, 3.52], [8.29, 4.02, 4.33], [0.73, 6.85, 1.17], [1.27, 9.19, 0.27], [3.05, 2.03, 9.13], [6.09, 7.45, 7.29]], "Si": [[1.43, 6.02, 10.62], [0.16, 8.38, 1.23], [7.82, 9.34, 0.54], [7.94, 5.61, 4.59], [2.77, 5.13, 5.41], [1.53, 10.05, 3.44], [6.4, 9.52, 4.33], [6.57, 3.05, 0.04], [2.06, 7.82, 5.55], [4.3, 4.81, 0.78], [10.21, 8.65, 7.07], [2.13, 0.98, 8.18], [4.26, 9.86, 9.53], [0.5, 1.63, 2.23], [8.03, 1.42, 1.97], [5.04, 7.63, 0.82], [9.7, 2.35, 8.75], [7.59, 6.69, 7.44], [7.39, 1.38, 5.23], [7.18, 5.83, 10.65]]}}, "density": {"method": "The volume that VASP's r²SCAN+rVV10 gave after the learned potential's quench.", "known_error": "It was 4% from the measured density (root mean square) in 45 oxide glasses and dense films.", "g_per_cm3": 2.97}, "thermal_conductivity": {"method": "Calculated by the harmonic theory of Allen and Feldman, in r²SCAN+rVV10 without spin, by our plane-wave PAW DFT code. That relaxed the cell's atoms again at its volume, to 0.003 eV/Å, and found its force constants by perturbation theory, at 500 eV and Γ. They were interpolated to 4×4×4 wavevectors, with the long-ranged forces of the Born charges. A mode's diffusivity sums its couplings to the others by the heat flux, and we gave that sum's delta function a Gaussian's standard deviation of 1.5 meV, which is four spacings of the lower half of the modes. The modes have Bose–Einstein statistics, and the structure is frozen at every temperature. Anharmonicity, the long free paths of sound waves, any electrons' heat and a film's interfaces are left out.", "known_error": "It usually reads low, and it failed its check on films. For about 55 bulk oxide glasses at room temperature, it gave a median 0.8 of the measured value, and 0.65 to 1.1 for eight in ten. About a quarter of those were measured as diffusivities, which we multiplied by our own heat capacities. For 19 oxide and nitride films the median was 0.8 too, but that range was 0.5 to 1.6, and it predicted the changes between one laboratory's films no better than assuming none. In–Zn and In–Ga–Zn oxides read 0.45 to 0.75, and no oxide of Hf or Zr could be checked. Other temperatures are nearly unchecked, and the cold values can be much lower still, as Si₃N₄'s was at 100 K.", "at_300_k_w_per_m_k": 1.09, "along_x_y_and_z_at_300_k_w_per_m_k": [1.21, 1.06, 0.998], "by_temperature_w_per_m_k": {"100 K": 0.455, "150 K": 0.694, "200 K": 0.87, "250 K": 0.997, "300 K": 1.09, "400 K": 1.21, "500 K": 1.28, "600 K": 1.33}}, "dielectric_response": {"method": "Perturbation theory in r²SCAN+rVV10 by our DFT code, on a shifted 2×2×2 mesh, with the ions' part from the harmonic modes at Γ. One soft mode can dominate that part in a cell.", "known_error": "These weren't themselves checked against measurements. In 356 oxide cells both constants were a median 2% above those of a method in VASP, whose static constant erred by about 25% against measured oxides. That one was 1.6 to 1.8 times too high for five of nine films with much La or Zr, and only 0.4 to 0.6 of the four highest measured constants, those of Nb₂O₅, SrTa₂O₆, LaLuO₃ and a bismuth borate.", "electronic_dielectric_constant": 3.4, "static_dielectric_constant": 9.22, "mean_born_charges_e": {"Al": 2.67, "Ca": 2.4, "N": -2.33, "O": -2.0, "Si": 3.08}}, "run_times": ["r²SCAN+rVV10 relaxation, perturbation theory with a field and Allen–Feldman sums in our DFT code (103 atoms): 360 s on 16 vCPUs (AMD EPYC)."]}